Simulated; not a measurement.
{"fragment": "Ti(N(CH3)2)Cl", "formula": "TiC2H6NCl", "face": "Ti₅Si₃(0001)", "about": "Part of a network of reactions for the thermal atomic layer deposition of Ti5Si3 on itself. The slab was cut from the crystal at rev-vdW-DF2's lattice (a = 7.444, c = 5.105 Å), and is 7.7 Å thick, with its lowest 53% of atoms held and Si and Ti outermost. In rev-vdW-DF2 it had the lowest surface energy of 13 endings of 3 low-index faces that aren't polar, each in its smallest cell, at chemical potentials midway between those of the film's equilibria with its two neighbouring solids. It's a magnet in rev-vdW-DF2, with up to 0.3 μB on an atom, and the learned potentials that proposed its structures take no spin. In rev-vdW-DF2's tests of this slab with Cl, CO and an adatom, a finer k-mesh than the energies' moved an energy of adsorption by up to 0.005 eV (0.2%), and more held layers by 0.08 eV (3.8%), where the percentages are of those energies' mean size. The moments lie in the slab's held underside, and the calculated crystal has none. They vary by a few μB a cell with the method and the k-mesh, at little cost in energy. r²SCAN+rVV10 would make the clean slab a stronger magnet, and 10 meV an atom lower than without spin, but that state isn't used.", "method": "Plane-wave PAW DFT. rev-vdW-DF2 made the structures and vibrations, from starts that learned potentials proposed, and r²SCAN+rVV10, optB88-vdW and RPBE are single points on those structures. optB88-vdW is close kin to rev-vdW-DF2, so their agreement shows little, and RPBE has no dispersion, so it binds large fragments too weakly. A star marks what is adsorbed. Each fragment is alone in its cell on a clean face, where a film that grows is crowded and rough. Energies are electronic, with no zero-point energy unless they say so. The slab is Ti54Si36, with its lowest 48 atoms held, in a cell of 1.44 nm² by 25 Å, with a dipole correction. Its k-mesh is 2×2 shifted for structures and 3×3 shifted for energies, which are extrapolated from a Gaussian smearing of 0.2 eV. Each energy had a search for lower electronic states. rev-vdW-DF2's also tested for a magnet, and the other methods have spin only where it found one. Free molecules and solids were relaxed in rev-vdW-DF2 too, in cells and meshes of their own, and each method has one cutoff for them and the slab. Atoms count as bonded within 1.22 times the sum of their covalent radii plus 0.1 Å, and hollows of different stacking aren't told apart. Wavenumbers are with the slab held still, so by the reduced mass the stretch of a bond to one of its atoms is too low, by up to about half where that atom is much the lighter.", "search": "The learned potential PET-MAD relaxed 112 starts, which were made by docking it at random sites. It then tried 96 changes to the lowest. Another learned potential relaxed 144 more starts. DFT relaxed 5 of the proposed structures.", "known_errors": ["Against 9 binding energies of H, O and small molecules on Ru, Rh and Ir, derived from measurements, the mean absolute error was 0.33 eV (29% of the mean size) in rev-vdW-DF2, 0.49 (43%) in r²SCAN+rVV10, 0.33 (29%) in optB88-vdW and 0.29 (25%) in RPBE. In rev-vdW-DF2, all of them were too strong. RPBE's error is mostly that of NH₃ and two alkanes, which it binds too weakly or not at all. In rev-vdW-DF2, 7 differences between them of over 0.2 eV (0.61 on average) were 25% off, and 100% had the right sign. So rev-vdW-DF2 missed our pass mark (0.2 eV and 25%, with differences under 50% off and 85% right in sign). Trends between faces are barely tested. No measured case had a halogen, a precursor or a large ligand, or was on Mo or a compound.", "In all 26 whole reactions that were checked against tabulated enthalpies (of metal halides, carbonyls and RuO₄), all four methods put the way from the gaseous precursor to the film too far uphill, by a mean 1.6 to 1.9 eV a molecule (47% to 57% of the mean size). Their spread doesn't show this error, and how it's shared among the steps is unknown.", "A random 75 early fragments were searched again, about three times as hard and from another seed. In rev-vdW-DF2 that found a state over 0.1 eV lower (3% of a mean formation energy) in 6 of them, by at most 0.8 eV. The larger ones among them had had about 50 to 65 starts on PET-MAD, where later ones have 112."], "first_starts_that_became_something_else_on_PET-MAD": {"Ti(N(CH3)2)* + Cl*": 6}, "formation_energy_eV": {"reaction": "Ti(solid) + 2 CH4(g) + NH3(g) + HCl(g) → Ti(N(CH3)2)Cl* + 3 H2(g)", "rev-vdW-DF2": -2.2, "r²SCAN+rVV10": -2.18, "optB88-vdW": -2.3, "RPBE": -0.64, "range": "1.66 eV, 91% of their mean size (0.12 eV without RPBE)", "signs": "agree"}, "in_rev-vdW-DF2": {"bonded": "Ti to 3 Si and 4 Ti; N to 1 Ti; Cl to 1 Ti", "bonds_to_the_slab_Å": {"Ti1–Ti(s)": [2.6, 2.93, 3.04, 3.42], "Ti1–Si(s)": [2.61, 2.74, 2.78], "N6–Ti(s)": [2.13], "Cl11–Ti(s)": [2.5]}, "own_bonds_Å": {"Ti1–N6": 2.11, "C2–N6": 1.48, "Ti1–C7": 2.56, "N6–C7": 1.46, "Ti1–Cl11": 2.41}, "bader_charge_e": 0.02, "bader_charges_e": {"Ti1": 1.27, "C2": 0.29, "N6": -1.16, "C7": 0.29, "Cl11": -0.69}, "work_function_eV": {"clean": 4.54, "with_it": 4.09}, "d_band_centre_of_the_bonded_atoms_when_clean_eV": 1.02, "moment_of_the_cell_μB": {"clean": 2.07, "with_it": 2.49}, "largest_move_of_a_slab_atom_Å": 0.32, "wavenumbers_cm-1": "79 90 102 120 136 152 167 193 206 219 266 289 293 365 495 872 1013 1071 1101 1103 1175 1357 1391 1414 1434 1436 1489 2580 2891 2936 2951 2995 3024", "poses_and_their_eV_above_it_on_the_structures_mesh": [["Ti to 3 Si and 4 Ti; N to 1 Ti; Cl to 1 Ti", 0.0], ["Ti to 3 Si and 3 Ti; N to 1 Ti; Cl to 1 Ti", 0.0], ["Ti to 3 Si and 3 Ti; C to 1 Ti; H to 1 Ti; N to 1 Ti; Cl to 1 Ti", 0.03]], "structure_Å": "Ti1 0.00 0.00 1.33; C2 0.85 -2.60 2.84; H3 0.47 -3.48 3.38; H4 1.31 -1.91 3.56; H5 1.61 -2.94 2.13; N6 -0.26 -1.94 2.10; C7 -1.27 -1.43 3.04; H8 -1.50 -0.33 2.86; H9 -2.25 -1.91 2.92; H10 -0.93 -1.51 4.08; Cl11 1.89 1.00 2.44; Ti(s) -0.14 0.16 -1.27; Ti(s) -2.30 2.00 -0.21; Ti(s) 2.52 1.10 0.02; Ti(s) -0.62 -2.59 0.11; Si(s) -2.28 -0.66 -0.03; Si(s) 0.17 2.42 -0.02; Si(s) 1.68 -1.29 -0.20"}, "doubts": ["Some of these results are doubtful; see the notes after them."], "notes_on_the_results": {"doubts": ["It has no spin in r²SCAN+rVV10, which would make the slab a stronger magnet. Its energy includes rev-vdW-DF2's change with spin less the clean slab's, of -0.04 eV.", "It had the program's warning on its electronic state: unconfirmed state."]}, "run_times": ["a search for a fragment's poses with the learned potential PET-MAD (101 atoms): 1,514 s on 16 vCPUs (Intel Xeon).", "relaxations with a learned potential, and not DFT (101 atoms): 31 s on one shared H100.", "rev-vdW-DF2 relaxation of a slab, 6 runs (90 to 101 atoms): 360 to 1,783 s each on 16 vCPUs (AMD EPYC, Intel Xeon).", "rev-vdW-DF2 single point on a slab, with a search for lower electronic states, 4 runs (90 to 101 atoms): 38 to 9,352 s each on 16 vCPUs (AMD EPYC, Intel Xeon).", "r²SCAN+rVV10 single point on a slab, with a search for lower electronic states, 2 runs (90 to 101 atoms): 181 to 334 s each on 16 vCPUs (Intel Xeon).", "optB88-vdW single point on a slab, with a search for lower electronic states (90 atoms): 889 s on 16 vCPUs (AMD EPYC).", "RPBE single point on a slab, with a search for lower electronic states (90 atoms): 1,175 s on 16 vCPUs (AMD EPYC).", "rev-vdW-DF2 single point on a slab, with a search for lower electronic states, 2 runs (101 atoms): 986 to 1,159 s each on 32 vCPUs (AMD EPYC, Intel Xeon).", "rev-vdW-DF2 force constants of an adsorbate by finite differences in the DFT code, 2 runs (101 atoms): 1,592 to 2,480 s each on 16 vCPUs (AMD EPYC, Intel Xeon).", "optB88-vdW single point on a slab, with a search for lower electronic states (101 atoms): 592 s on 32 vCPUs (Intel Xeon).", "RPBE single point on a slab, with a search for lower electronic states (101 atoms): 604 s on 32 vCPUs (Intel Xeon)."]}